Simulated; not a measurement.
{"formula": "Cs3Rb2KH6", "space_group": "C2/m", "property": "band gap", "method": {"name": "HSE06, without phonons or spin–orbit coupling, but for the values that name the coupling", "program": "dft", "known_error": "In our tests on 150 semiconductors to which it gave 1 to 4 eV, HSE06 missed the measured gap by 0.3 eV on average, and was up to about 1 eV too narrow in ionic ones."}, "notes": ["Coordinates of k are in the reciprocal axes of the conventional cell."], "structure": {"cell": {"a": 18.746, "b": 4.261, "c": 8.625, "beta": 104.19}, "sites": [["Cs", "2a", 0, 0, 0], ["Cs", "4i", 0.3329, 0, 0.6646], ["Rb", "4i", 0.3346, 0, 0.1691], ["K", "2c", 0, 0, 0.5], ["H", "4i", 0.1586, 0, 0.5894], ["H", "4i", 0.17, 0, 0.0749], ["H", "4i", 0.4975, 0, 0.2685]], "relaxed_in": "r²SCAN+rVV10", "starting_structure": "a calculated one from the Alexandria database"}, "values": {"band_gap_eV": 3.43, "gap_type": "indirect", "valence_top_at": "Γ", "conduction_bottom_at": "zone-boundary point k = (1, 0, 0)", "least_direct_gap_eV": 3.48, "least_direct_gap_at": "Γ", "band_gap_with_spin_orbit_eV": 3.43}, "ground_state": {"method": "r²SCAN+rVV10", "program": "dft", "energy_above_hull_meV_per_atom": 13, "band_gap_eV": 2.75, "magnetic_order": "none"}, "notes_on_the_results": {"notes": ["Spin–orbit coupling doesn't change the gap in r²SCAN on this structure, and so is taken not to change HSE06's."]}, "run_times": {"this_property": ["HSE06 single point with band energies (12 atoms, 36 k-points, bands at 4 k-points): 11 s on 16 vCPUs (Intel Xeon).", "r²SCAN single point, 2 runs (12 atoms): 7 s (36 k-points) and 14 s (135 k-points) on 4 vCPUs.", "r²SCAN single point with band energies (12 atoms, 36 k-points, bands at 64 k-points): 7 s on 16 vCPUs (Intel Xeon).", "r²SCAN single point with band energies (12 atoms, 36 k-points, bands at 33 k-points): 10 s on 4 vCPUs (AMD EPYC).", "r²SCAN+SOC single point with band energies (12 atoms, 36 k-points, with a search for the band edges over many further k-points): 8 s on 16 vCPUs (Intel Xeon).", "Together these used 9.0 vCPU-minutes.", "Of these, the runs added for a study of the band edges with spin–orbit coupling (methods run: r²SCAN, r²SCAN+SOC) used 6.1 vCPU-minutes.", "A calculation may also rest on runs that weren't added for it."]}}